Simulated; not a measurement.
{"material": "amorphous Ti₆₃Al₂₄La₁₃ oxide", "nominal_atomic_percent": {"Al": 8.53, "La": 4.62, "O": 64.48, "Ti": 22.38}, "how_its_cells_were_made": "The learned potential PET-MAD-S 1.6 cooled 6 melts of about 101 atoms (starting temperature 3000 to 3600 K) at 65 to 79 K/ps, with its pressure corrected to DFT's, to 45% of their starting temperature, and then to 300 K in a few ps. VASP, in r²SCAN+rVV10 without spin, then relaxed each glass's atoms and volume at 0 K. Springs kept the hot anions from pairing. So fast a quench leaves more disorder than a real glass has, and the composition may really crystallise or unmix.", "cell": "Number 3 of 6. One cell's values scatter about the glass's.", "atoms_in_the_cell": {"Al": 9, "La": 5, "O": 65, "Ti": 22}, "structure": {"method": "A learned potential's quench, last relaxed in r²SCAN+rVV10 by our DFT code.", "cubic_cell_side_angstrom": 10.639, "positions_angstrom": {"Al": [[7.25, 5.1, 7.48], [5.65, 6.69, 2.43], [9.63, 5.36, 5.46], [3.35, 6.75, 7.11], [8.58, 8.36, 4.5], [6.79, 6.72, 5.47], [3.83, 6.46, 10.22], [4.7, 4.13, 1.14], [9.76, 2.08, 0.88]], "La": [[2.05, 3.45, 9.32], [9.72, 5.97, 1.94], [5.06, 1.1, 7.22], [8.19, 1.73, 3.87], [3.81, 1.17, 3.47]], "O": [[1.48, 1.51, 4.5], [4.33, 3.18, 4.99], [5.56, 8.54, 2.72], [5.17, 6.73, 0.69], [1.0, 9.88, 2.08], [6.86, 3.57, 3.64], [6.18, 10.42, 0.28], [1.36, 9.84, 9.81], [10.1, 3.23, 2.17], [9.71, 0.64, 5.53], [2.68, 0.24, 6.89], [5.61, 6.52, 4.2], [10.44, 7.48, 8.47], [1.02, 9.32, 5.25], [0.46, 6.54, 5.77], [9.02, 5.47, 7.21], [9.25, 10.04, 9.76], [4.43, 6.92, 8.61], [8.42, 2.55, 10.53], [4.39, 9.7, 8.54], [6.92, 6.97, 7.23], [2.16, 4.29, 2.99], [2.65, 5.2, 7.74], [1.78, 1.85, 1.99], [7.36, 6.36, 1.84], [6.84, 8.53, 5.12], [9.38, 3.49, 5.63], [10.42, 3.91, 8.64], [9.19, 8.77, 6.15], [0.69, 5.83, 10.21], [4.5, 2.41, 1.38], [1.7, 6.99, 3.13], [8.91, 1.11, 8.0], [4.89, 10.5, 5.18], [10.56, 4.97, 3.92], [3.05, 1.23, 9.93], [2.16, 8.06, 7.5], [3.56, 4.75, 10.58], [7.68, 3.33, 7.88], [7.17, 0.91, 5.91], [8.18, 9.76, 3.37], [6.37, 4.23, 0.58], [6.48, 5.08, 9.05], [6.79, 7.83, 9.65], [4.59, 7.95, 6.36], [10.01, 8.22, 3.35], [0.38, 9.94, 7.55], [8.43, 6.51, 4.72], [3.47, 2.77, 7.54], [4.76, 5.04, 2.61], [1.53, 3.86, 5.41], [3.24, 5.86, 5.45], [10.39, 8.01, 0.82], [8.03, 8.96, 1.05], [0.42, 1.58, 10.39], [5.69, 1.98, 9.47], [8.71, 5.74, 10.28], [0.54, 1.8, 7.5], [9.36, 0.68, 1.86], [6.98, 9.78, 8.04], [6.37, 4.96, 5.96], [3.25, 9.16, 3.78], [2.61, 7.63, 10.56], [3.59, 10.59, 1.36], [6.16, 0.76, 2.83]], "Ti": [[9.63, 9.47, 1.96], [5.53, 4.46, 4.29], [4.96, 8.8, 4.72], [10.5, 0.42, 8.93], [7.0, 3.23, 9.71], [5.77, 8.15, 8.0], [8.35, 10.54, 6.7], [2.61, 9.71, 8.25], [0.25, 8.16, 6.68], [1.53, 8.78, 3.52], [1.9, 0.48, 0.82], [0.91, 0.59, 5.98], [0.94, 3.12, 3.42], [7.49, 9.53, 9.93], [0.91, 7.77, 10.11], [9.94, 5.69, 8.96], [9.49, 2.91, 7.35], [6.66, 9.84, 2.15], [3.08, 4.01, 6.28], [1.72, 5.65, 4.34], [4.64, 1.05, 0.19], [6.86, 6.08, 0.02]]}}, "density": {"method": "The volume that VASP's r²SCAN+rVV10 gave after the learned potential's quench.", "known_error": "It was 4% from the measured density (root mean square) in 45 oxide glasses and dense films.", "g_per_cm3": 4.18}, "thermal_conductivity": {"method": "Calculated by the harmonic theory of Allen and Feldman, in r²SCAN+rVV10 without spin, by our plane-wave PAW DFT code. That relaxed the cell's atoms again at its volume, to 0.003 eV/Å, and found its force constants by perturbation theory, at 500 eV and Γ. They were interpolated to 4×4×4 wavevectors, with the long-ranged forces of the Born charges. A mode's diffusivity sums its couplings to the others by the heat flux, and we gave that sum's delta function a Gaussian's standard deviation of 1.2 meV, which is four spacings of the lower half of the modes. The modes have Bose–Einstein statistics, and the structure is frozen at every temperature. Anharmonicity, the long free paths of sound waves, any electrons' heat and a film's interfaces are left out.", "known_error": "It usually reads low, and it failed its check on films. For about 55 bulk oxide glasses at room temperature, it gave a median 0.8 of the measured value, and 0.65 to 1.1 for eight in ten. About a quarter of those were measured as diffusivities, which we multiplied by our own heat capacities. For 19 oxide and nitride films the median was 0.8 too, but that range was 0.5 to 1.6, and it predicted the changes between one laboratory's films no better than assuming none. In–Zn and In–Ga–Zn oxides read 0.45 to 0.75, and no oxide of Hf or Zr could be checked. Other temperatures are nearly unchecked, and the cold values can be much lower still, as Si₃N₄'s was at 100 K.", "at_300_k_w_per_m_k": 1.05, "along_x_y_and_z_at_300_k_w_per_m_k": [1.02, 1.04, 1.1], "by_temperature_w_per_m_k": {"100 K": 0.455, "150 K": 0.677, "200 K": 0.844, "250 K": 0.965, "300 K": 1.05, "400 K": 1.16, "500 K": 1.23, "600 K": 1.27}}, "dielectric_response": {"method": "Perturbation theory in r²SCAN+rVV10 by our DFT code, on a shifted 2×2×2 mesh, with the ions' part from the harmonic modes at Γ. One soft mode can dominate that part in a cell.", "known_error": "These weren't themselves checked against measurements. In 356 oxide cells both constants were a median 2% above those of a method in VASP, whose static constant erred by about 25% against measured oxides. That one was 1.6 to 1.8 times too high for five of nine films with much La or Zr, and only 0.4 to 0.6 of the four highest measured constants, those of Nb₂O₅, SrTa₂O₆, LaLuO₃ and a bismuth borate.", "electronic_dielectric_constant": 4.52, "static_dielectric_constant": 22.3, "mean_born_charges_e": {"Al": 3.13, "La": 4.4, "O": -2.37, "Ti": 4.74}}, "run_times": ["r²SCAN+rVV10 relaxation, perturbation theory with a field and Allen–Feldman sums in our DFT code (101 atoms): 641 s on 16 vCPUs (AMD EPYC)."]}